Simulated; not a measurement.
{"formula": "Sc2Pt3Al5", "space_group": "Cmc2_1", "property": "electric field gradients and quadrupole couplings", "method": {"name": "r²SCAN", "program": "dft", "known_error": "These runs use's own PAW data, which differ from the ground state's."}, "notes": ["The gradients are for atoms at rest. Vzz is the tensor's principal value of largest size. A coupling is the size of eQVzz/h, for the isotope's tabulated quadrupole moment Q (Stone, IAEA, INDC(NDS)-0833, 2021). A site's number counts its element's sites in the structure's order.", "Spin–orbit coupling is left out, which can move the gradients at and beside Pt. In our tests it moved some heavy elements' by next to nothing, and Bi's in Bi₂Se₃ by over half."], "caution": "Some of these results are doubtful; see the notes after them.", "values": {"sites": {"Sc1": {"Vzz_1e21_V_per_m2": -1.75, "asymmetry": 0.69, "isotope": "45Sc", "quadrupole_coupling_size_MHz": 9.31, "highest_NQR_line_MHz": 1.9}, "Sc2": {"Vzz_1e21_V_per_m2": 2.89, "asymmetry": 0.34, "isotope": "45Sc", "quadrupole_coupling_size_MHz": 15.4, "highest_NQR_line_MHz": 3.26}, "Pt1": {"Vzz_1e21_V_per_m2": 22.6, "asymmetry": 0.14, "Vzz_axis": "towards a neighbouring Al"}, "Pt2": {"Vzz_1e21_V_per_m2": 8.05, "asymmetry": 0.58, "Vzz_axis": "at 42° to its shortest bond (to Al)"}, "Pt3": {"Vzz_1e21_V_per_m2": 22.8, "asymmetry": 0.25, "Vzz_axis": "towards a neighbouring Al"}, "Al1": {"Vzz_1e21_V_per_m2": 3.01, "asymmetry": 0.18, "isotope": "27Al", "quadrupole_coupling_size_MHz": 10.7, "highest_NQR_line_MHz": 3.18}, "Al2": {"Vzz_1e21_V_per_m2": -0.72, "asymmetry": 0.29, "isotope": "27Al", "quadrupole_coupling_size_MHz": 2.57, "highest_NQR_line_MHz": 0.758}, "Al3": {"Vzz_1e21_V_per_m2": 1.5, "asymmetry": 0.14, "isotope": "27Al", "quadrupole_coupling_size_MHz": 5.31, "highest_NQR_line_MHz": 1.59}, "Al4": {"Vzz_1e21_V_per_m2": -2.65, "asymmetry": 0.39, "isotope": "27Al", "quadrupole_coupling_size_MHz": 9.41, "highest_NQR_line_MHz": 2.75}, "Al5": {"Vzz_1e21_V_per_m2": 2.12, "asymmetry": 0.2, "isotope": "27Al", "quadrupole_coupling_size_MHz": 7.52, "highest_NQR_line_MHz": 2.24}}}, "structure": {"cell": {"a": 4.211, "b": 24.535, "c": 6.531}, "sites": [["Sc", "4a", 0, 0.0186, 0], ["Sc", "4a", 0, 0.3258, 0.0447], ["Pt", "4a", 0, 0.1068, 0.7495], ["Pt", "4a", 0, 0.274, 0.5634], ["Pt", "4a", 0, 0.4522, 0.7779], ["Al", "4a", 0, 0.0998, 0.3596], ["Al", "4a", 0, 0.206, 0.8533], ["Al", "4a", 0, 0.2111, 0.2653], ["Al", "4a", 0, 0.3755, 0.5079], ["Al", "4a", 0, 0.4471, 0.17]], "relaxed_in": "r²SCAN", "starting_structure": "a calculated one from the Alexandria database"}, "ground_state": {"method": "r²SCAN", "program": "dft", "energy_above_hull_meV_per_atom": 29, "magnetic_order": "none"}, "notes_on_the_results": {"notes": ["At Pt2, a coarser mesh of k-points changes the gradient by 15%.", "By Löwdin's projections in the DFT code, Pt1's d orbitals hold 9.04 electrons, and dxy + dx²−y² − (dxz + dyz)/2 − dz² is −0.03, with z along the axis of Vzz; Pt2's d orbitals hold 9.04 electrons, and dxy + dx²−y² − (dxz + dyz)/2 − dz² is −0.01, with z along the axis of Vzz; Pt3's d orbitals hold 9.03 electrons, and dxy + dx²−y² − (dxz + dyz)/2 − dz² is −0.02, with z along the axis of Vzz. These counts move charge from anions to cations, so they compare only between sites with like neighbours, and to about 0.03 electron. A positive imbalance makes Vzz more positive, but uneven p orbitals, which aren't counted, often outweigh it.", "The gradient at Pt1, Pt2 and Pt3 is what is left of large parts that cancel.", "At Sc1, Sc2, Al1, Al2, Al3, Al4 and Al5, a coarser mesh of k-points may change the gradient by up to a quarter, or by 0.04 × 10²¹ V/m² where it is small.", "We haven't compared a gradient at Pt1, Pt2 and Pt3 with measurement, so the known error doesn't cover it."]}, "run_times": {"this_property": ["r²SCAN single point with electric field gradients (20 atoms, 560 k-points): 3.0 min on 4 vCPUs (Intel Xeon).", "r²SCAN single point with electric field gradients on a coarser k-mesh as a check (20 atoms, 336 k-points): 3.1 min on 4 vCPUs (Intel Xeon).", "r²SCAN single point (20 atoms, 336 k-points): 28 s on 16 vCPUs (AMD EPYC).", "Together these used 32 vCPU-minutes."]}}